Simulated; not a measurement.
{"formula": "HfPtSn", "space_group": "F-43m", "property": "orbital make-up of the electronic states", "method": {"name": "r²SCAN, with Löwdin's projections of the states", "program": "our DFT code", "known_error": "In our tests on 61 crystals, our DFT code and VASP agreed within 0.05 eV on a centre and 1 point on a share nine times in ten, but another choice of orbitals often changes a share by 10 to 60% of itself, and typically moves a centre by 0.1 eV, or by 0.3 for an early metal's d and 0.7 for a metal's p."}, "notes": ["Our DFT code projects the states on free atoms' orbitals, made orthogonal by Löwdin's method, and our own script averages over energy, so counts and shares are approximate.", "A shell's centre is the mean energy of the middle 80% of its filled states, over all its element's atoms, and its marks are the means around their 10% and 90% points. Its count includes its share of the bonds, so a formally empty shell has one too.", "Energies are from the valence-band top, and states are counted down to −12 eV, or −17 for Hf 5d, Sn 5s and Sn 5p. A shell may have gaps between its marks, so its centre is a mean and needn't be a level. Weight in a distant band can pull a mark far out, and the centre too.", "The shares of the highest filled and the lowest empty state are means over any states that are degenerate with them. Those within 0.3 eV can differ, since a flatter band nearby can outweigh that state.", "The rest of the states lies in shells that aren't named, such as most elements' outer s, or in no orbital, as between the atoms. Most metals' empty p shells aren't projected on, so their neighbours' counts and shares take in part of that weight.", "These states are calculated without spin–orbit coupling, which would split Hf 5d, Pt 5d and Sn 5p.", "The remaining notes are on the crystal's structure and ground state.", "In an intermetallic compound, boride, carbide or silicide of a transition metal, the gap in r²SCAN can be too wide as well as too narrow.", "With spin–orbit coupling a gap in r²SCAN is usually too narrow, so it needn't be nearer the real one than the gap without."], "values": {"filled_shells": {"Hf 5d": {"electrons_per_atom": 2.9, "centre_eV": -2.51, "lower_mark_eV": -6.2, "upper_mark_eV": -0.5}, "Pt 5d": {"electrons_per_atom": 8.8, "centre_eV": -4.13, "lower_mark_eV": -5.2, "upper_mark_eV": -2.8}, "Sn 5s": {"electrons_per_atom": 1.3, "centre_eV": -7.87, "lower_mark_eV": -9.4, "upper_mark_eV": -2.9}, "Sn 5p": {"electrons_per_atom": 3.0, "centre_eV": -2.97, "lower_mark_eV": -5.7, "upper_mark_eV": -0.8}}, "shares_within_0.3_eV_of_the_valence_band_top_percent": {"Hf 5d": 78, "Sn 5p": 14, "Pt 5d": 2, "the rest": 6}, "shares_within_0.3_eV_of_the_conduction_band_bottom_percent": {"Hf 5d": 51, "Pt 5d": 25, "Sn 5p": 21, "the rest": 3}, "shares_of_the_highest_filled_state_percent": {"Hf 5d": 87, "Sn 5p": 6, "the rest": 7}, "shares_of_the_lowest_empty_state_percent": {"Hf 5d": 49, "Pt 5d": 27, "Sn 5p": 22, "the rest": 2}}, "structure": {"cell": {"a": 6.344}, "sites": [["Hf", "4a", 0, 0, 0], ["Pt", "4c", 0.25, 0.25, 0.25], ["Sn", "4b", 0.5, 0.5, 0.5]], "relaxed_in": "r²SCAN", "starting_structure": "a calculated one from the Open Quantum Materials Database"}, "ground_state": {"method": "r²SCAN", "program": "our DFT code", "energy_above_hull_meV_per_atom": 0, "magnetic_order": "none"}, "run_times": {"this_property": ["Our DFT code, r²SCAN single point with density of states (3 atoms, 7×7×7 k-mesh, 15×15×15 k-mesh for the density of states): 12 s on 4 vCPUs (AMD EPYC)."]}}